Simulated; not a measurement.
{"step": "HiPr-amd* → iPr-amd* + H*", "abbreviations": {"HiPr-amd": "N,N'-diisopropylacetamidine, C8H18N2", "iPr-amd": "N,N'-diisopropylacetamidinate, C8H17N2"}, "face": "CoSi₂(110)", "about": "Part of a network of reactions for the thermal atomic layer deposition of CoSi2 on itself. The slab was cut from the crystal at rev-vdW-DF2's lattice (a = 5.349 Å), and is 7.6 Å thick, with its lowest 60% of atoms held and Co and Si outermost. In rev-vdW-DF2 its surface energy is 16% above that of the lowest face that was tried, (111), at chemical potentials midway between those of the film's equilibria with its two neighbouring solids. In rev-vdW-DF2's tests of this slab with Cl, CO and an adatom, a finer k-mesh than the energies' moved an energy of adsorption by up to 0.03 eV (1.8%), a wider cell (where the site was the same) by 0.02 eV (1.3%), and more held layers by 0.03 eV (1.8%), where the percentages are of those energies' mean size.", "method": "Plane-wave PAW DFT in our DFT code. rev-vdW-DF2 made the structures and vibrations, from starts that learned potentials proposed, and r²SCAN+rVV10, optB88-vdW and RPBE are single points on those structures. optB88-vdW is close kin to rev-vdW-DF2, so their agreement shows little, and RPBE has no dispersion, so it binds large fragments too weakly. A star marks what is adsorbed. Each fragment is alone in its cell on a clean face, where a film that grows is crowded and rough. Energies are electronic, with no zero-point energy unless they say so. The slab is Co40Si80, with its lowest 72 atoms held, in a cell of 1.62 nm² by 27.5 Å, with a dipole correction. Its k-mesh is 2×2 shifted for structures and 2×2 shifted for energies, which are extrapolated from a Gaussian smearing of 0.2 eV. Each energy had a search for lower electronic states. rev-vdW-DF2's also tested for a magnet, and the other methods have spin only where it found one. Wavenumbers are with the slab held still, so by the reduced mass the stretch of a bond to one of its atoms is too low, by up to about half where that atom is much the lighter. Reactants and products are each at their lowest found, and apart, from runs that aren't among those timed here. Free molecules and solids were relaxed in rev-vdW-DF2 too, in cells and meshes of their own, and each method has one cutoff for them and the slab. Atoms count as bonded within 1.22 times the sum of their covalent radii plus 0.1 Å, and hollows of different stacking aren't told apart.", "search": "The learned potential PET-MAD began 18 scans and 40 guesses with the bonds half made, and refined the lowest, which it also tried at 24 other places. Another learned potential climbed from 32 copies of the lowest tops. DFT tried 3 of the lowest paths, and a lower one may exist. Moves between sites and conformers are taken to be faster than the step. One calculator jumped between all these structures, which is the likely cause of any warning on its trajectory's energy.", "known_errors": ["Against 15 barriers of small molecules on Ru, Rh, Ir and NiAl, derived from measurements (three are those of functionals that match molecular beams, one of them RPBE), the mean absolute error was 0.41 eV (46% of the mean size) in rev-vdW-DF2, 0.50 (55%) in r²SCAN+rVV10, 0.35 (39%) in optB88-vdW and 0.16 (18%) in RPBE. On average rev-vdW-DF2 put the 7 from the gas 0.56 eV (77%) too low, the 5 splittings on the surface 0.29 eV (31%) too low and the 3 recombinations 0.28 eV (22%) too high. In rev-vdW-DF2, 29 differences between them of over 0.2 eV (0.87 on average) were 58% off, and 86% had the right sign. So rev-vdW-DF2 missed our pass mark (0.2 eV and 25%, with differences under 50% off and 85% right in sign). RPBE met it. Trends between faces are barely tested. No measured case had a halogen, a precursor or a large ligand, or was on Mo or a silicide.", "A random 162 steps were searched again on PET-MAD alone, about three times as hard and from another seed. In rev-vdW-DF2 its top was over 0.1 eV lower (about 14% of a typical barrier) in 24, and that much higher in 11. Only 10 of the lower ones were converged saddles that lead to the products, and those were at most 0.5 eV lower.", "As a test of the program alone, VASP made r²SCAN+rVV10 single points on the same structures for 1099 steps of smaller fragments without spin. Its barriers differed from our DFT code's by a mean 0.004 eV (0.6% of their mean size), and by at most 0.03."], "outcome": "The top is a saddle that was converged on DFT's forces, with a negative curvature along its mode. DFT relaxations from its two sides gave the structures before and after it. Those could stop at 0.05 eV/Å, so either may be a shelf and no true minimum.", "top_above_the_reactants_eV": {"rev-vdW-DF2": 0.72, "r²SCAN+rVV10": 0.77, "optB88-vdW": 0.77, "RPBE": 0.5, "range": "0.27 eV, 39% of their mean size (0.05 eV without RPBE)"}, "top_above_the_free_molecule_eV": {"rev-vdW-DF2": -1.01, "r²SCAN+rVV10": -1.27, "optB88-vdW": -1.07, "RPBE": 0.87, "range": "2.14 eV, 203% of their mean size (0.26 eV without RPBE)", "signs": "differ, but only by RPBE's"}, "reaction_energy_eV": {"rev-vdW-DF2": -0.16, "r²SCAN+rVV10": -0.2, "optB88-vdW": -0.15, "RPBE": -0.36, "range": "0.21 eV, 97% of their mean size (0.05 eV without RPBE)", "signs": "agree"}, "rates": {"about": "By transition-state theory, at kT/h over the highest in free energy of the top and the two sides, with no tunnelling, diffusion or count of equivalent paths. Where two fragments meet, a constant is per site, and is to be multiplied by both coverages. The adsorbate's atoms vibrate harmonically on a rigid slab, with imaginary modes and those under 50 cm⁻¹ raised to that, which understates the entropy of what is loosely bound.", "°C": [200, 300, 400], "forward": {"rev-vdW-DF2_zero_point_change_to_the_top_eV": -0.12, "rev-vdW-DF2_prefactor_over_the_top_at_300_°C_per_s": "1.9e+13", "log10_rate_constant_per_s": {"rev-vdW-DF2": [6.8, 8.0, 8.9], "r²SCAN+rVV10": [6.3, 7.6, 8.5], "optB88-vdW": [6.3, 7.6, 8.5], "RPBE": [9.2, 10.0, 10.5], "range": [2.9, 2.4, 2.0], "range_without_RPBE": [0.5, 0.4, 0.4]}}, "backward": {"rev-vdW-DF2_zero_point_change_to_the_top_eV": -0.04, "rev-vdW-DF2_prefactor_over_the_top_at_300_°C_per_s": "5.7e+12", "log10_rate_constant_per_s": {"rev-vdW-DF2": [3.8, 5.4, 6.5], "r²SCAN+rVV10": [2.8, 4.6, 5.8], "optB88-vdW": [3.3, 5.0, 6.2], "RPBE": [4.0, 5.6, 6.7], "range": [1.2, 1.0, 0.9], "range_without_RPBE": [1.0, 0.8, 0.7]}}, "from_the_gas": {"about": "Of an ideal gas that is trapped at every collision, and then either leaves or takes this step, on 15 sites a nm².", "collisions_per_site_and_s_at_10_Pa": [6800.0, 6200.0, 5700.0], "log10_chance_per_collision": {"rev-vdW-DF2": [0.0, 0.0, 0.0], "r²SCAN+rVV10": [0.0, 0.0, 0.0], "optB88-vdW": [0.0, 0.0, 0.0], "RPBE": [-15.7, -14.2, -13.0], "range": [15.7, 14.2, 13.0], "range_without_RPBE": [0.0, 0.0, 0.0]}}}, "in_rev-vdW-DF2": {"apart": {"HiPr-amd*": "C to 1 Si; N to 1 Si; N to 1 Co", "iPr-amd*": "N to 1 Co; N to 1 Si", "H*": "H to 1 Co and 1 Si"}, "along_the_path": {"before": {"eV_against_the_top_on_the_structures_mesh": -0.26, "parting_N17–H18_Å": 1.04, "bonded": "N to 1 Si"}, "top": {"eV_against_the_top_on_the_structures_mesh": 0.0, "parting_N17–H18_Å": 1.37, "bonded": "N to 1 Si; N to 1 Co; H to 1 Co and 1 Si"}, "after": {"eV_against_the_top_on_the_structures_mesh": -0.59, "parting_N17–H18_Å": 2.35, "bonded": "N to 1 Si; N to 1 Co; H to 1 Co and 1 Si"}}, "at_the_top": {"bonds_to_the_slab_Å": {"N6–Si(s)": [1.88], "N17–Co(s)": [2.09], "H18–Co(s)": [1.67], "H18–Si(s)": [1.9]}, "own_bonds_Å": {"C1–C5": 1.5, "C5–N6": 1.34, "N6–C7": 1.5, "C7–C9": 1.53, "C7–C13": 1.54, "C5–N17": 1.34, "N17–C19": 1.49, "C19–C21": 1.53, "C19–C25": 1.53}, "bader_charge_e": -0.51, "bader_charges_e": {"C1": 0.03, "C5": 1.0, "N6": -1.36, "C7": 0.3, "C9": 0.01, "C13": 0.01, "N17": -1.06, "C19": 0.31, "C21": 0.02, "C25": 0.02}, "work_function_eV": {"clean": 5.1, "with_it": 3.96}, "d_band_centre_of_the_bonded_atoms_when_clean_eV": -1.15, "largest_move_of_a_slab_atom_Å": 0.24, "wavenumbers_cm-1": "1057i 38 59 63 83 111 146 153 162 169 189 195 217 225 247 262 280 320 325 394 412 417 437 489 572 599 699 760 801 848 898 904 905 907 934 935 996 1010 1040 1100 1111 1115 1128 1150 1167 1281 1292 1302 1330 1348 1349 1353 1359 1371 1372 1408 1417 1427 1430 1437 1443 1443 1447 1451 1463 1466 1493 2889 2911 2930 2942 2942 2946 2977 2996 3002 3005 3006 3009 3010 3024 3032 3073 3123", "structure_Å": "C1 0.00 0.00 4.23; H2 0.71 0.78 4.51; H3 -0.96 0.22 4.70; H4 0.36 -0.96 4.63; C5 -0.15 -0.08 2.73; N6 0.85 0.30 1.92; C7 2.18 0.76 2.43; H8 2.75 0.90 1.50; C9 2.94 -0.30 3.23; H10 2.83 -1.30 2.78; H11 4.01 -0.04 3.22; H12 2.62 -0.35 4.28; C13 2.16 2.13 3.11; H14 1.97 2.09 4.19; H15 3.15 2.60 2.97; H16 1.42 2.80 2.64; N17 -1.29 -0.55 2.20; H18 -1.05 -1.51 1.25; C19 -2.45 -1.03 3.01; H20 -3.05 -1.56 2.25; C21 -2.14 -2.11 4.06; H22 -1.39 -2.82 3.68; H23 -3.07 -2.68 4.24; H24 -1.81 -1.71 5.03; C25 -3.31 0.13 3.50; H26 -4.26 -0.27 3.90; H27 -3.55 0.80 2.66; H28 -2.83 0.72 4.29; Si(s) 0.53 0.50 0.08; Co(s) -1.59 -0.39 0.13; Si(s) -1.57 -2.82 -0.03"}}, "notes": ["Whatever has over nine atoms other than H is in a wider cell than the rest. Each energy is taken against its own cell's clean slab.", "In RPBE the reactant lies above the free molecule at this structure, so that method's rates here mean little.", "No barrier was sought between the gas and its adsorbed state."], "run_times": ["a search for a fragment's poses with the learned potential PET-MAD (148 atoms): 1,631 s on 16 vCPUs (AMD EPYC).", "a search for a step's saddles with the learned potential PET-MAD (148 atoms): 2,145 s on 16 vCPUs (AMD EPYC).", "rev-vdW-DF2 search for a saddle and its ends in our DFT code, with the learned potential PET-MAD choosing the steps (148 atoms): 3,282 s on 16 vCPUs (Intel Xeon).", "rev-vdW-DF2 relaxation of a slab in our DFT code (120 atoms): 55 s on 16 vCPUs (AMD EPYC).", "rev-vdW-DF2 single point on a slab in our DFT code, with a search for lower electronic states, 3 runs (120 to 148 atoms): 70 to 516 s each on 16 vCPUs (AMD EPYC, Intel Xeon).", "r²SCAN+rVV10 single point on a slab in our DFT code, with a search for lower electronic states, 2 runs (120 to 148 atoms): 230 to 239 s each on 16 vCPUs (AMD EPYC).", "optB88-vdW single point on a slab in our DFT code, with a search for lower electronic states, 2 runs (120 to 148 atoms): 33 to 64 s each on 16 vCPUs (AMD EPYC).", "RPBE single point on a slab in our DFT code, with a search for lower electronic states, 2 runs (120 to 148 atoms): 49 to 63 s each on 16 vCPUs (AMD EPYC, Intel Xeon).", "searches for saddles and their ends with a learned potential, and not DFT (148 atoms): 25 s on one shared H100.", "rev-vdW-DF2 force constants of an adsorbate by finite differences in our DFT code, 5 runs (148 atoms): 963 to 3,565 s each on 16 vCPUs (AMD EPYC, Intel Xeon)."]}